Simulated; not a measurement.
{"formula": "AuSn3Te2", "space_group": "I4/mmm", "property": "orbital make-up of the electronic states", "method": {"name": "r²SCAN+rVV10, with Löwdin's projections of the states", "program": "our DFT code", "known_error": "In our tests on 61 crystals, our DFT code and VASP agreed within 0.05 eV on a centre and 1 point on a share nine times in ten, but another choice of orbitals often changes a share by 10 to 60% of itself, and typically moves a centre by 0.1 eV, or by 0.3 for an early metal's d and 0.7 for a metal's p."}, "notes": ["Our DFT code projects the states on free atoms' orbitals, made orthogonal by Löwdin's method, and our own script averages over energy, so counts and shares are approximate.", "A shell's centre is the mean energy of the middle 80% of its filled states, over all its element's atoms, and its marks are the means around their 10% and 90% points. Its count includes its share of the bonds, so a formally empty shell has one too.", "Energies are from the Fermi level, and states are counted down to −12 eV, or −17 for Sn 5s, Sn 5p, Te 5s and Te 5p. A shell may have gaps between its marks, so its centre is a mean and needn't be a level. Weight in a distant band can pull a mark far out, and the centre too.", "Densities of states are of both spins, and are converged to about 5%, except beside narrow peaks and in dips. Those at the Fermi level are averaged over about 0.1 eV, so beside a steep edge they take in its tail.", "The rest of the states lies in shells that aren't named, such as most elements' outer s, or in no orbital, as between the atoms. Most metals' empty p shells aren't projected on, so their neighbours' counts and shares take in part of that weight.", "These states are calculated without spin–orbit coupling, which would split Au 5d, Sn 5p and Te 5p."], "values": {"filled_shells": {"Au 5d": {"electrons_per_atom": 9.6, "centre_eV": -4.62, "lower_mark_eV": -5.5, "upper_mark_eV": -3.6}, "Sn 5s": {"electrons_per_atom": 1.8, "centre_eV": -6.62, "lower_mark_eV": -9.5, "upper_mark_eV": -1.4}, "Sn 5p": {"electrons_per_atom": 2.2, "centre_eV": -3.56, "lower_mark_eV": null, "upper_mark_eV": -0.7}, "Te 5s": {"electrons_per_atom": 1.8, "centre_eV": -11.6, "lower_mark_eV": -12.7, "upper_mark_eV": -6.6}, "Te 5p": {"electrons_per_atom": 4.2, "centre_eV": -3.26, "lower_mark_eV": -7.0, "upper_mark_eV": -1.0}}, "states_at_the_fermi_level_per_eV_per_atom": 0.35, "mean_states_per_eV_per_atom_in_ranges_from_the_fermi_level": {"−1.5 to 0 eV": 0.42, "−0.3 to 0 eV": 0.43, "0 to 0.3 eV": 0.3, "0 to 1.5 eV": 0.43}, "shares_at_the_fermi_level_percent": {"Sn 5p": 53, "Te 5p": 22, "Sn 5s": 13, "Au 5d": 4, "Te 5s": 2, "the rest": 7}, "states_at_the_fermi_level_per_eV_per_atom_of_its_element": {"Au 5d": 0.076, "Sn 5s": 0.09, "Sn 5p": 0.37, "Te 5s": 0.02, "Te 5p": 0.24}}, "structure": {"cell": {"a": 4.289, "c": 18.23}, "sites": [["Au", "2a", 0, 0, 0], ["Sn", "2b", 0, 0, 0.5], ["Sn", "4e", 0, 0, 0.1514], ["Te", "4e", 0, 0, 0.3264]], "relaxed_in": "r²SCAN+rVV10", "starting_structure": "a calculated one from the Alexandria database"}, "ground_state": {"method": "r²SCAN+rVV10", "program": "our DFT code", "energy_above_hull_meV_per_atom": 77, "magnetic_order": "none"}, "notes_on_the_results": {"notes": ["Part of Sn 5p lies far down, among the s bands, which pull its lower mark down to −9.3 eV, so that isn't given as a value.", "Within 1.5 eV of the Fermi level the density of states, per eV and atom and averaged over about 0.1 eV, is highest (0.57) at +1.05 eV. Within 1.5 eV of the Fermi level it is lowest (0.29) at +0.25 eV."]}, "run_times": {"this_property": ["Our DFT code, r²SCAN+rVV10 single point with density of states (6 atoms, 9×9×9 k-mesh, 16×16×16 k-mesh for the density of states): 20 s on 16 vCPUs (AMD EPYC)."]}}